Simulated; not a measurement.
{"formula": "C30H18O6", "space_group": "P-1", "property": "band gap", "method": {"name": "HSE06, without phonons or spin–orbit coupling, but for the values that name the coupling", "program": "dft", "known_error": ""}, "notes": ["HSE06's band edges were sought on its k-mesh, at points where the ground state's bands lie at or near their edges, and where its own levels pointed to a narrower gap. So a place that symmetry doesn't fix is usually taken from those bands, and is only rough.", "Coordinates of k are in the reciprocal axes of the conventional cell."], "structure": {"cell": {"a": 5.646, "b": 9.454, "c": 10.994, "alpha": 107.21, "beta": 99.81, "gamma": 105.31}, "sites": [["C", "2i", 0.0328, 0.3681, 0.4124], ["C", "2i", 0.0647, 0.9839, 0.8533], ["C", "2i", 0.0664, 0.2307, 0.3236], ["C", "2i", 0.1037, 0.5465, 0.638], ["C", "2i", 0.1363, 0.4159, 0.5496], ["C", "2i", 0.1516, 0.6583, 0.9824], ["C", "2i", 0.1794, 0.178, 0.6129], ["C", "2i", 0.1873, 0.0443, 0.1975], ["C", "2i", 0.1942, 0.5858, 0.7803], ["C", "2i", 0.2652, 0.3196, 0.5992], ["C", "2i", 0.2719, 0.1823, 0.3128], ["C", "2i", 0.3916, 0.6516, 0.9938], ["C", "2i", 0.3992, 0.1381, 0.6526], ["C", "2i", 0.3964, 0.7413, 0.3384], ["C", "2i", 0.4192, 0.604, 0.8628], ["H", "2i", -0.017, 0.1076, 0.5932], ["H", "2i", 0.0418, 0.6836, 0.0522], ["H", "2i", 0.2094, 0.0733, 0.938], ["H", "2i", 0.1932, 0.7156, 0.3095], ["H", "2i", 0.3, 0.9767, 0.156], ["H", "2i", 0.4029, 0.0332, 0.6718], ["H", "2i", 0.4625, 0.2413, 0.3776], ["H", "2i", 0.4136, 0.4105, 0.1666], ["H", "2i", 0.4703, 0.3241, 0.9154], ["O", "2i", 0.0281, 0.6181, 0.8536], ["O", "2i", 0.142, 0.8721, 0.7778], ["O", "2i", 0.4744, 0.6293, 0.3707]], "relaxed_in": "r²SCAN+rVV10", "starting_structure": "a measured one from the Crystallography Open Database"}, "values": {"band_gap_eV": 2.95, "gap_type": "indirect, but nearly direct", "valence_top_at": "near k = (−0.16, 0.14, 0.38)", "conduction_bottom_at": "zone-boundary point k = (0.5, 0, −0.5)", "least_direct_gap_eV": 2.97, "least_direct_gap_at": "zone-boundary point k = (0.5, 0, −0.5)", "band_gap_with_spin_orbit_eV": 2.95}, "ground_state": {"method": "r²SCAN+rVV10", "program": "dft", "energy_above_hull_meV_per_atom": 328, "band_gap_eV": 2.3, "magnetic_order": "none"}, "notes_on_the_results": {"notes": ["Spin–orbit coupling doesn't change the gap in r²SCAN on this structure, and so is taken not to change HSE06's.", "The remaining notes are on the crystal's structure and ground state.", "Its volume ends 6% smaller than in the measured structure from which it began. The calculation leaves out thermal and zero-point expansion."]}, "run_times": {"this_property": ["HSE06 single point with band energies (54 atoms, 24 k-points, bands at 5 k-points): 31 s on 32 vCPUs (AMD EPYC).", "r²SCAN single point, 2 runs (54 atoms): 6 s (24 k-points) and 18 s (84 k-points) on 16 vCPUs (AMD EPYC).", "r²SCAN single point with band energies, 2 runs (54 atoms, 24 k-points): 11 s (bands at 16 k-points) and 16 s (bands at 70 k-points) on 16 vCPUs (AMD EPYC).", "r²SCAN+SOC single point with band energies (54 atoms, 24 k-points, with a search for the band edges over many further k-points): 29 s on 16 vCPUs (AMD EPYC).", "Together these used 38 vCPU-minutes.", "Of these, the runs added for a study of the band edges with spin–orbit coupling (methods run: r²SCAN, r²SCAN+SOC) used 21 vCPU-minutes.", "A calculation may also rest on runs that weren't added for it."]}}